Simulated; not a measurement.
{"formula": "MnInTeO6", "space_group": "Pc", "property": "effective masses", "method": {"name": "r²SCAN+U without spin–orbit coupling or phonons, as the bare bands' conductivity masses, averaged over each edge's carriers at 300 K", "program": "The DFT code and BoltzTraP2 26.3.1", "known_error": "We have no test on magnets, whose masses depend strongly on the functional and the U."}, "notes": ["A carrier's mass is the harmonic mean over directions.", "The distance to the next band is the least at one k-point, among the states within 0.1 eV of the edge.", "The moments are held in their order, which a real crystal may have lost at 300 K. Another order, even of nearly the same energy, can halve or double a heavy mass.", "These masses can depend strongly on the U, and with the same U two codes differed by a quarter in one of our tests. Real carriers in such a crystal may hop as small polarons, which are left out.", "Coordinates of k are in the reciprocal axes of the conventional cell.", "The remaining notes are on the crystal's structure and ground state.", "In our tests on oxides, the gap in r²SCAN with a U missed measured ones by 0.5 eV on average, and was about as often too wide as too narrow.", "r²SCAN+U can choose the wrong magnetic order, or give one to a crystal that really has none.", "With a U, an order of the d orbitals can distort a crystal far more than it really does."], "caution": "Some of these results are doubtful; see the notes after them.", "structure": {"cell": {"a": 4.721, "b": 4.724, "c": 10.329, "beta": 115.04}, "sites": [["Mn", "2a", 0, 0.2396, 0], ["In", "2a", 0.3366, 0.2671, 0.3326], ["Te", "2a", 0.6701, 0.2392, 0.666], ["O", "2a", 0.016, 0.4121, 0.8322], ["O", "2a", 0.3342, 0.0458, 0.5136], ["O", "2a", 0.3824, 0.4753, 0.1626], ["O", "2a", 0.6484, 0.0468, 0.8238], ["O", "2a", 0.7286, 0.4389, 0.5169], ["O", "2a", 0.9615, 0.0546, 0.1574]], "relaxed_in": "r²SCAN+U (U = 1.7 eV on Mn)", "starting_structure": "a calculated one from the Alexandria database"}, "values": {"electron_mass_mₑ": 2.4, "electron_masses_by_direction_mₑ": {"at 11° from a": 2.0, "along b": 2.0, "at 11° from the normal to the ab plane": 3.6}, "electron_density_of_states_mass_mₑ": 5.0, "effective_density_of_conduction_states_at_300_K_per_cm3": 2.8e+20, "conduction_bottom_at": "near k = (0.23, 0.24, −0.65)", "distance_to_the_next_conduction_band_of_its_spin_eV": 0.83, "hole_mass_mₑ": 2.5, "hole_masses_by_direction_mₑ": {"at 10° from a": 1.8, "along b": 2.1, "at 10° from the normal to the ab plane": 5.8}, "hole_density_of_states_mass_mₑ": 4.3, "effective_density_of_valence_states_at_300_K_per_cm3": 2.3e+20, "valence_top_at": "zone-boundary point k = (0, 0.5, 0)", "distance_to_the_next_valence_band_of_its_spin_eV": 0.8}, "ground_state": {"method": "r²SCAN+U", "program": "dft", "energy_above_hull_meV_per_atom": 36, "magnetic_order": "antiferromagnetic", "kind_of_order_is_decided_in_this_method": false}, "notes_on_the_results": {"notes": ["The conduction band comes within 0.02 eV of its bottom at a point near k = (0.21, 0.22, −0.63) too.", "HSE06 puts the conduction bottom at zone-boundary point k = (0.5, 0.5, −0.5), so the electrons' masses may differ from these.", "The gap of these bands, 0.93 eV, is well under HSE06's, 2.28, but HSE06 can overstate the gaps of such compounds, so either may be the nearer.", "The remaining notes are on the crystal's structure and ground state.", "The crystal's relaxation began in space group P4_2nm with 18 atoms in the primitive cell, and didn't keep that symmetry.", "The magnetic order is undecided, since the lowest states are too close to rank with confidence.", "The gap depends on the order: in r²SCAN+U and on the same k-points, another state, with a net moment of 4.0 μB per formula unit, has a gap that is 0.05 eV narrower."]}, "run_times": {"this_property": ["r²SCAN+U single point with band energies, 6 runs (18 atoms, 180 k-points, spin-polarised): from 36 s (bands at 1 k-point) to 1.8 min (bands at 320 k-points) on 16 vCPUs (AMD EPYC), summing to 7.8 min.", "BoltzTraP2, band interpolation and Boltzmann transport (18 atoms, 4 bands, 649 irreducible k-points): 10 s on 4 vCPUs (Intel Xeon).", "Together these used 2.1 vCPU-hours."]}}